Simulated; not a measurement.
{"formula": "Cu2MnGaS4", "space_group": "I-42m", "property": "orbital make-up of the electronic states", "method": {"name": "r²SCAN, with Löwdin's projections of the states", "program": "our DFT code", "known_error": "In our tests on 61 crystals, our DFT code and VASP agreed within 0.05 eV on a centre and 1 point on a share nine times in ten, but another choice of orbitals often changes a share by 10 to 60% of itself, and typically moves a centre by 0.1 eV, or by 0.3 for an early metal's d and 0.7 for a metal's p."}, "notes": ["Our DFT code projects the states on free atoms' orbitals, made orthogonal by Löwdin's method, and our own script averages over energy, so counts and shares are approximate.", "A shell's centre is the mean energy of the middle 80% of its filled states, over all its element's atoms, and its marks are the means around their 10% and 90% points. Its count includes its share of the bonds, so a formally empty shell has one too.", "Energies are from the Fermi level, and states are counted down to −12 eV, or −17 for Ga 4s, Ga 4p and S 3p. A shell may have gaps between its marks, so its centre is a mean and needn't be a level. Weight in a distant band can pull a mark far out, and the centre too.", "Densities of states are of both spins, and are converged to about 5%, except beside narrow peaks and in dips. Those at the Fermi level are averaged over about 0.1 eV, so beside a steep edge they take in its tail.", "The rest of the states lies in shells that aren't named, such as most elements' outer s, or in no orbital, as between the atoms. Most metals' empty p shells aren't projected on, so their neighbours' counts and shares take in part of that weight.", "The remaining notes are on the crystal's structure and ground state.", "Without a U, r²SCAN can turn an insulating sulfide or selenide with moments into a metal, as r²SCAN did GaV₄S₈ in our tests, though most such metals had no gap in HSE06 either.", "r²SCAN can give a metal moments that are too large, or that the real one lacks, and can choose the wrong order."], "caution": "The crystal's structure or ground state is in some doubt; see the notes after the results.", "values": {"filled_shells": {"Cu 3d": {"electrons_per_atom": 9.6, "centre_eV": -2.11, "lower_mark_eV": -4.0, "upper_mark_eV": -0.8}, "Mn 3d": {"electrons_per_atom": 5.3, "centre_eV": -2.97, "lower_mark_eV": -4.6, "upper_mark_eV": -1.1}, "Ga 4s": {"electrons_per_atom": 1.0, "centre_eV": -8.51, "lower_mark_eV": -14.2, "upper_mark_eV": -4.4}, "Ga 4p": {"electrons_per_atom": 1.7, "centre_eV": null, "lower_mark_eV": null, "upper_mark_eV": -2.0}, "S 3p": {"electrons_per_atom": 4.8, "centre_eV": -3.73, "lower_mark_eV": -5.8, "upper_mark_eV": -0.8}}, "states_at_the_fermi_level_per_eV_per_atom": 0.41, "mean_states_per_eV_per_atom_in_ranges_from_the_fermi_level": {"−1.5 to 0 eV": 0.88, "−0.3 to 0 eV": 0.39, "0 to 0.3 eV": 0.3, "0 to 1.5 eV": 0.084}, "shares_at_the_fermi_level_percent": {"S 3p": 50, "Cu 3d": 37, "Mn 3d": 9, "Ga 4p": 1, "the rest": 4}, "states_at_the_fermi_level_per_eV_per_atom_of_its_element": {"Cu 3d": 0.6, "Mn 3d": 0.29, "Ga 4s": 0.006, "Ga 4p": 0.029, "S 3p": 0.41}}, "structure": {"cell": {"a": 5.346, "c": 10.558}, "sites": [["Cu", "4d", 0, 0.5, 0.25], ["Mn", "2a", 0, 0, 0], ["Ga", "2b", 0, 0, 0.5], ["S", "8i", 0.2438, 0.2438, 0.3714]], "relaxed_in": "r²SCAN", "starting_structure": "a calculated one from the Alexandria database"}, "ground_state": {"method": "r²SCAN", "program": "our DFT code", "energy_above_hull_meV_per_atom": 8, "magnetic_order": "ferromagnetic"}, "notes_on_the_results": {"notes": ["Part of Ga 4p lies far down, among the s bands, which pull its lower mark down to −13.5 eV, and can pull its centre too, which comes out at −7.07 eV, so neither is given as a value.", "Within 1.5 eV of the Fermi level the density of states, per eV and atom and averaged over about 0.1 eV, is highest (1.23) at −1.20 eV. It stays above half of that from −2.43 to −0.33 eV, which reaches beyond those 1.5 eV. Unaveraged, it is under 0.002, as in a gap or a very light band, from about +0.67 to +1.47 eV.", "The remaining notes are on the crystal's structure and ground state.", "The Mn ions lie on a symmetry axis and, by a rough count from the net moment, may have their d level partly filled. Uniform strains that split it led to no clearly lower state, but no run started from a Jahn–Teller distortion that alternates from ion to ion. So r²SCAN could have missed a gap that needs such a distortion, or an order of the orbitals or charges."]}, "run_times": {"this_property": ["Our DFT code, r²SCAN single point with density of states (8 atoms, 8×8×8 k-mesh, 14×14×14 k-mesh for the density of states, spin-polarised): 53 s on 16 vCPUs (AMD EPYC)."]}}